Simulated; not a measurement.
{"title": "H• breaking the last Ge–Si back bond of (*Si)GeCl₃, from the Ge side, on Si₀.₅Ge₀.₅(100)-(2×1), with one Cl on each dimer atom (after 2 Cl₂), at site 2", "sort": "a radical's attack on the last back bond", "process": "chemical etching, by neutral molecules or atoms in a vacuum, with no ions, light or solvent", "equation": "(*Si)GeCl₃ + H(g) → *Si• + GeHCl₃(g)", "notation": "A star marks an atom that is bound to the rest of the solid, a dot a dangling bond, and (g) one molecule or atom in the gas.", "surface": "Si₀.₅Ge₀.₅(100)-(2×1), with one Cl on each dimer atom. The surface had already been through (*Si)₂(*SiCl)GeCl + Cl₂(g) → (*Si)₂GeCl₂ + *SiCl₂. Then came (*Si)₂GeCl₂ + Cl₂(g) → (*Si)GeCl₃ + *SiCl. Each earlier step gave the lowest such product that a search found, whatever its barrier.", "molecules": ["H, hydrogen atom"], "series": [{"series": "A radical breaks one of a surface atom's bonds (the surface: Si₀.₅Ge₀.₅(100)-(2×1), with one Cl on each dimer atom; the site: 2; the bond: to *Si (a back bond); the atom's end groups: Cl₃; the atom's bonds to the solid: 1; the atom that the radical attacks: the reacting one; the earlier steps: 2 × Cl₂)", "what_changes": "the etchant", "here": "H"}, {"series": "A radical breaks one of a surface atom's bonds (the etchant: H; the atom's end groups: Cl₃; the atom's bonds to the solid: 1; the atom that the radical attacks: the reacting one; the earlier steps: 2 × Cl₂; the kind of bond: one to the solid)", "what_changes": "the surface and its site", "here": "Si₀.₅Ge₀.₅(100)-(2×1), with one Cl on each dimer atom; site 2; (*Si)GeCl₃; bond to *Si (a back bond)"}, {"series": "A radical breaks one of a surface atom's bonds (the etchant: H; the surface: Si₀.₅Ge₀.₅(100)-(2×1), with one Cl on each dimer atom; the site: 2; the atom's end groups at first: Cl; the atom that the radical attacks: the reacting one; the kind of bond: one to the solid; the earlier steps' gas: Cl₂)", "what_changes": "the number of earlier steps on that atom, and where an atom has unlike bonds the one that breaks", "here": "2, (*Si)GeCl₃, bond to *Si (a back bond)"}, {"series": "A radical breaks one of a surface atom's bonds (the etchant: H; the surface: Si₀.₅Ge₀.₅(100)-(2×1), with one X on each dimer atom; the site: atom 50, (*Si)GeX₃; the bond: to *Si (a back bond); the atom's end groups: X₃; the atom's bonds to the solid: 1; the atom that the radical attacks: the reacting one; the earlier steps: 2 × X₂)", "what_changes": "the halogen X", "here": "Cl"}], "method": {"slab": "The slab was cut from the bulk crystal, with 7 atomic layers and an H-capped back. The lowest 2 layers and their H are held. For this record DFT relaxed all but the 32 held atoms of the slab's 84 (Ge₂₈Si₂₈H₁₆Cl₁₂), in a periodic cell of 11.07 by 11.07 Å at 90° (1.22 nm²) that is 30 Å high.", "dft": "Plane-wave PAW DFT, with a cutoff of 510 eV (around which the plane waves fade out), a 2×2 mesh of k-points shifted from Γ by 0.5 and 0.5 of a step, Gaussian smearing of 0.01 eV and a dipole correction. Each gas is one molecule in a box, at the same cutoff. Structures were converged on r²SCAN+rVV10's own forces, to 0.03 eV/Å unless a doubt says otherwise, by our optimiser, in which a learned potential only chooses the next point. Each energy is then a single point with a search for lower electronic states, magnetic ones included. The values in HSE06-D3(BJ), rev-vdW-DF2, RPBE and ωB97M-V are such single points on r²SCAN+rVV10's structures, and not those methods' own minima or saddles. RPBE has no dispersion term, so can put a state that dispersion binds, as it does a large adsorbed molecule, far too high.", "search": "Paths were searched with the potential PET-MAD (PET-MAD-S 1.6, learned from r²SCAN without spin), with D3(BJ) added. From 1 choice of reacting atoms it relaxed 80 poses with the bonds half made, tried to climb from 0 of them to saddles, and drove the bonds from 26 other starts, and found 0 paths. 2 of the lowest paths were then tried in DFT. A path, or another reaction altogether, may exist. Beside those counts, a second search from 20 new starts, with another learned potential, offered DFT two further paths. Paths that begin after some other reaction were refused. The lowest product was also sought by a second search, from new starts. In a further try DFT led the etchant to the bond along 5 open lines, which PET-MAD had helped to choose. On a line, one of the etchant's atoms was held near points 0.2 Å apart while the rest relaxed roughly, and was then let go. Saddles were sought freely from the humps of any line that ended as asked. Of 5 starts, none gave the step's new bonds with no other change, and 5 took the etchant to another atom or bond.", "zero_point_terms": "They are harmonic, from the vibrations of 11 atoms at and around the reacting bonds, with all the others held.", "warnings": "The optimiser's points go through the program's interface for dynamics, which can warn of a trajectory's energy whenever the search jumps to an unrelated structure. A real change of electronic state at a given structure shows against its single point, and is then listed as a doubt."}, "known_errors": ["For five abstractions of H from silanes and germane by H or Br atoms in the gas, whose measured activation energies are 0.03 to 0.22 eV, r²SCAN+rVV10 and HSE06-D3(BJ) gave no barrier, and CCSD(T) on r²SCAN+rVV10's paths was 67% too low, so all missed our mark. The highest step of one atom's removal didn't predict the measured activation energies of eight whole etches of Si and SiO₂, and missed our mark. Three of those, all by halogens or their atoms, had a stage for which no path to a stable product was found, and the other five were off by 0.8 eV on average (about 80%).", "In a random 44 steps with a whole barrier, a harder search from another seed moved that by a mean 0.04 eV (3%), and lowered no highest saddle by over 0.05 eV, but in two it found only a barrier 0.3 or 0.5 eV (5 or 48%) higher. Of eight with a partial or stray path, it lowered one by 1.05 eV (75% of those barriers' mean). Of 11 with no barrier, it gave a saddle in one. ", "Energies are electronic ones, extrapolated to no smearing, with no zero-point, thermal or entropy terms and no spin–orbit coupling. They hold for this slab and coverage, and the slab's size wasn't varied for this case.", "A surface that earlier steps prepared may not be in its lowest form. ", "So the lack of a path doesn't show that this step is hard.", "The earlier steps leave the group in a pit, where its neighbours' new atoms can press on it, and its leaving relieves that strain. "], "doubts": ["Semilocal DFT spreads an unpaired electron too widely, which usually lowers a radical's barriers, and can remove them.", "The alloy is one random arrangement, with each layer half Ge and every dimer Si–Ge, whereas Ge gathers at a real face.", "Some of these results are doubtful; see the notes after them."], "reacting_bonds": {"mechanism_searched": "The radical binds to the reacting Ge atom, and the bond parts. An attack on the bond's other atom is another step.", "where_the_product's_search_began": "directly", "bonds_to_form": ["Ge50–H85"], "bonds_to_break": ["Ge50–Si47"]}, "outcome": "No path for this step was found, so the barrier is unknown. The search ended thus: “It reacted in another way first.” The product is the lowest that a separate search with the potential found, relaxed by DFT. That was the first search's, and one with just the named bonds changed was then found.", "values": [{"quantity": "barrier", "definition": "No path was found.", "eV": null}, {"quantity": "adsorption energy", "definition": "The energy of the adsorbed complex less that of the reactants apart. It's negative where the gas binds, before it reacts. Only places near the reacting sites were searched.", "eV": {"r²SCAN+rVV10": -0.08, "HSE06-D3(BJ)": -0.02, "rev-vdW-DF2": -0.08, "RPBE": 0.07}, "agreement": "The slab's 3 methods with dispersion agree on the sign, and span 0.06 eV. RPBE, without dispersion, has the opposite sign to r²SCAN+rVV10.", "zero_point_term_to_add_eV": {"r²SCAN+rVV10": 0.03}}, {"quantity": "reaction energy, with further reactions", "definition": "The energy of the products apart less that of the reactants apart. It's negative where the step releases energy. It isn't that of the equation as written, since other bonds have changed too (in the surface after the step, Si42–Cl84 parted).", "eV": {"r²SCAN+rVV10": -3.05, "HSE06-D3(BJ)": -2.86, "rev-vdW-DF2": -3.02, "RPBE": -4.75}, "agreement": "The slab's 3 methods with dispersion agree on the sign, and span 0.19 eV, or 6% of r²SCAN+rVV10's value. RPBE, without dispersion, has the same sign as r²SCAN+rVV10.", "zero_point_term_to_add_eV": {"r²SCAN+rVV10": 0.19}}, {"quantity": "reaction energy to the lowest product found", "definition": "The same equation's energy, to the lowest product of a separate search over sites and conformers, which a learned potential proposed and DFT relaxed. No path to that product was calculated. This case's series take this value. Its route or site: directly. In it Si47 is bonded to Si55, Ge38 and Ge39.", "eV": {"r²SCAN+rVV10": -2.93, "HSE06-D3(BJ)": -2.74, "rev-vdW-DF2": -2.92, "RPBE": -4.64}, "agreement": "The slab's 3 methods with dispersion agree on the sign, and span 0.19 eV, or 6% of r²SCAN+rVV10's value. RPBE, without dispersion, has the same sign as r²SCAN+rVV10."}], "states": {"about": "All of these are r²SCAN+rVV10's, unless a key names another method. An atom's number is its place in the cell, and a bonded neighbour is any atom within about 1.3 times the sum of the covalent radii, which at a saddle can be a mere contact. Energies count from the surface before the step, with any arriving gas far away. Stiff vibrations are the harmonic ones above 1300 cm⁻¹, of the atoms around the reacting bonds alone. Bader's charges are left out where their basins were doubtful, and on a slab with covalent bonds between like atoms, where their signs can mislead. Löwdin's are on another scale, and are too positive by the electrons that their orbitals miss, as their mean shows. Atoms' moments are Hirshfeld's. A slab's gap and edges are those of the whole thin slab at its k-points, surface states and underside included, so they aren't the material's own. Those points omit Γ, so they can overstate even the slab's gap, and serve only to compare states. Where a molecule has no bound empty level, its LUMO is a state of its box. The dipole is the whole cell's, and is positive where its positive end is on top.", "in_order": [{"state": "the surface before the step", "is": "a minimum", "lengths_Å": {"Ge50–Si47": 2.52}, "bonded_neighbours_Å": {"Si47": "Si55 2.37, Ge38 2.46, Ge39 2.48, Ge50 2.52", "Ge50": "Cl83 2.17, Cl81 2.17, Cl74 2.17, Si47 2.52"}, "loewdin_charges_e": {"Si47": 0.11, "Ge50": 0.7, "mean of all atoms": 0.04}, "gap_eV": {"r²SCAN+rVV10": 1.56, "HSE06-D3(BJ)": 1.98}, "band_edges_from_the_vacuum_eV": {"r²SCAN+rVV10": {"highest_filled": -6.51, "lowest_empty": -4.95}, "HSE06-D3(BJ)": {"highest_filled": -6.79, "lowest_empty": -4.81}}, "dipole_e_Å": -1.03}, {"state": "the arriving gas", "is": "an atom of H", "bonded_neighbours_Å": {"H85": "none"}, "loewdin_charges_e": {"H85": 0.0, "mean of all atoms": 0.0}, "moments_muB": {"molecule": 1.0, "H85": 1.0}}, {"state": "the adsorbed complex", "is": "a minimum off the path, the lowest that was found with the gas whole, which may lie at another site", "energy_eV": -0.08, "lengths_Å": {"H85–Cl83": 2.83, "H85–Cl78": 2.85}, "bonded_neighbours_Å": {"Cl78": "Ge54 2.16", "Cl83": "Ge50 2.17", "H85": "none"}, "loewdin_charges_e": {"Cl78": -0.2, "Cl83": -0.2, "H85": 0.0, "mean of all atoms": 0.04}, "moments_muB": {"cell": 1.0, "H85": 0.88}, "gap_eV": {"r²SCAN+rVV10": 1.55, "HSE06-D3(BJ)": 1.98}, "dipole_e_Å": -1.04}, {"state": "the surface after the step", "is": "a minimum", "bonded_neighbours_Å": {"Si47": "Cl84 2.08, Si55 2.35, Ge39 2.37, Ge38 2.40"}, "loewdin_charges_e": {"Si47": 0.37, "mean of all atoms": 0.04}, "moments_muB": {"cell": 1.0, "Si42": 0.51}, "gap_eV": {"r²SCAN+rVV10": 0.94, "HSE06-D3(BJ)": 1.26}, "band_edges_from_the_vacuum_eV": {"r²SCAN+rVV10": {"highest_filled": -5.96, "lowest_empty": -5.02}, "HSE06-D3(BJ)": {"highest_filled": -6.19, "lowest_empty": -4.93}}, "dipole_e_Å": -0.85, "other_bonds_since_the_reactants": "Si47–Cl84 formed, and Si42–Cl84 parted"}, {"state": "the leaving gas", "is": "a molecule of GeHCl₃", "lengths_Å": {"Ge50–H85": 1.51}, "stiff_vibrations_per_cm": [2197], "bonded_neighbours_Å": {"Ge50": "H85 1.51, Cl74 2.13, Cl83 2.13, Cl81 2.13", "H85": "Ge50 1.51"}, "loewdin_charges_e": {"Ge50": 0.97, "H85": -0.02, "mean of all atoms": 0.06}, "homo_lumo_gap_eV": {"r²SCAN+rVV10": 5.89, "HSE06-D3(BJ)": 6.88}}]}, "structures": {"about": "Positions in Å of the reacting groups and the atoms that hold them, with the vacuum along +z. The minima and saddles are r²SCAN+rVV10's. The slab is periodic in its plane, so two bonded atoms may be printed a cell apart.", "the surface before the step": "Ge38 10.99 8.35 12.59; Ge39 8.41 11.01 12.77; Si47 9.90 9.76 14.29; Ge50 9.25 9.28 16.68; Si55 11.88 10.73 15.16; Cl74 8.78 11.38 16.96; Cl81 11.06 8.70 17.72; Cl83 7.81 8.45 18.07; Cl84 7.00 8.43 15.01", "the surface after the step": "Ge38 10.95 8.29 12.47; Ge39 8.38 11.14 12.51; Si47 9.76 9.82 13.89; Si55 11.60 10.66 15.09; Cl84 8.38 9.17 15.31"}, "notes_on_the_results": {"doubts": ["The layer is crowded, with a Cl of the reacting atom 3.06 Å from another atom's, and the energies include that strain or its relief.", "By the surface after the step, Si42–Cl84 parted too. The equation doesn't show that, and the energies include it."]}, "run_times": ["search for the lowest product with the learned potential PET-MAD and D3(BJ), 3 runs (82 to 85 atoms): 128 to 290 s each on 16 vCPUs (AMD EPYC, Intel Xeon).", "r²SCAN+rVV10 relaxation, with the learned potential PET-MAD choosing the steps, 15 runs (80 to 85 atoms): 36 to 918 s each on 16 vCPUs (AMD EPYC, Intel Xeon).", "r²SCAN+rVV10 single point, with a search for lower electronic states, 18 runs (80 to 85 atoms): 75 to 314 s each on 16 vCPUs (AMD EPYC, AMD EPYC 9755, Intel Xeon, Intel Xeon 6975P-C).", "r²SCAN+rVV10 relaxation of a molecule in the DFT code, with the learned potential PET-MAD choosing the steps, 4 runs (1 to 5 atoms): 10 to 36 s each on 8 vCPUs (AMD EPYC, Intel Xeon).", "r²SCAN+rVV10 single point of a molecule in the DFT code, with a search for lower electronic states, 4 runs (1 to 5 atoms): 13 to 39 s each on 8 vCPUs (AMD EPYC, Intel Xeon).", "relaxations with the learned potential PET-MAD and D3(BJ) (84 atoms): 115 s on 8 vCPUs (Intel Xeon).", "search for the step's paths with the learned potential PET-MAD and D3(BJ), 2 runs (85 atoms): 1,242 to 5,223 s each on 16 vCPUs (AMD EPYC).", "starts for a second search with the learned potential PET-MAD and D3(BJ), 2 runs (85 atoms): 142 to 250 s each on 8 vCPUs (AMD EPYC, Intel Xeon).", "searches for saddles and their ends with a learned potential, and not DFT, 2 runs (85 atoms): 90 to 135 s each on one shared H100.", "single points on a second search's paths with the learned potential PET-MAD and D3(BJ), 2 runs (85 atoms): 38 to 130 s each on 4 vCPUs (Intel Xeon).", "r²SCAN+rVV10 search for saddles and their ends in the DFT code, with the learned potential PET-MAD choosing the steps, 2 runs (85 atoms): 1,115 to 23,869 s each on 16 vCPUs (AMD EPYC).", "first guesses at the step's saddles with the learned potential PET-MAD and D3(BJ) (85 atoms): 409 s on 16 vCPUs (AMD EPYC).", "relaxations with a learned potential, and not DFT (80 atoms): 5 s on one shared H100.", "checks of the proposed structures with the learned potential PET-MAD and D3(BJ) (85 atoms): 55 s on 8 vCPUs (AMD EPYC).", "rev-vdW-DF2 single point, with a search for lower electronic states, 5 runs (80 to 85 atoms): 58 to 202 s each on 16 vCPUs (AMD EPYC, Intel Xeon).", "RPBE single point, with a search for lower electronic states, 5 runs (80 to 85 atoms): 82 to 164 s each on 16 vCPUs (AMD EPYC, Intel Xeon).", "HSE06-D3(BJ) single point, with a search for lower electronic states, 3 runs (80 to 85 atoms): 18 to 27 s each on one H100.", "rev-vdW-DF2 single point of a molecule in the DFT code, with a search for lower electronic states, 2 runs (1 to 5 atoms): 11 to 17 s each on 8 vCPUs (AMD EPYC, Intel Xeon).", "RPBE single point of a molecule in the DFT code, with a search for lower electronic states, 2 runs (1 to 5 atoms): 8 to 12 s each on 8 vCPUs (AMD EPYC, Intel Xeon).", "HSE06-D3(BJ) single point of a molecule in the DFT code, with a search for lower electronic states, 2 runs (1 to 5 atoms): 8 to 29 s each on 8 vCPUs (AMD EPYC, Intel Xeon).", "HSE06-D3(BJ) single point, with a search for lower electronic states, 2 runs (84 atoms): 789 to 1,173 s each on 16 vCPUs (Intel Xeon).", "r²SCAN+rVV10 force constants by finite differences in the DFT code, 7 runs (80 to 85 atoms): 875 to 3,270 s each on 16 vCPUs (AMD EPYC 9755, Intel Xeon 6975P-C).", "r²SCAN+rVV10 force constants by finite differences in the DFT code, 2 runs (1 to 5 atoms): 29 to 116 s each on 8 vCPUs (AMD EPYC, Intel Xeon).", "ωB97M-V single point, with a search for lower electronic states (85 atoms): 55 s on one H100.", "rev-vdW-DF2 single points on 3 structures in the DFT code, with a search for lower electronic states (85 atoms): 422 s on 16 vCPUs (AMD EPYC).", "RPBE single points on 3 structures in the DFT code, with a search for lower electronic states (85 atoms): 215 s on 16 vCPUs (AMD EPYC).", "HSE06-D3(BJ) single points on 3 structures in the DFT code, with a search for lower electronic states (85 atoms): 60 s on one H100.", "single points of a molecule or a capped cluster in HSE06-D3(BJ), ωB97M-V, r²SCAN+rVV10, in a triple-zeta basis, in the DFT code, 3 runs (27 to 28 atoms): 32 to 128 s each on 16 vCPUs (AMD EPYC, Intel Xeon Platinum 8259CL).", "single points of a molecule or a capped cluster in HSE06-D3(BJ), ωB97M-V, r²SCAN+rVV10, in a triple-zeta basis, in the DFT code (1 atoms): 4 s on 8 vCPUs (AMD EPYC).", "search for open lines to the bond with the learned potential PET-MAD and D3(BJ) (85 atoms): 466 s on 16 vCPUs (AMD EPYC).", "r²SCAN+rVV10 search for a direct attack in the DFT code, with the learned potential PET-MAD choosing the steps, 5 runs (85 atoms): 497 to 928 s each on 16 vCPUs (AMD EPYC, Intel Xeon)."]}